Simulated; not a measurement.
{"series": "Core levels of the products of the adsorption of SiMe2(NMe2)2 on the close-packed faces of bare metals", "what_changes": "the metal", "about": "These values are gathered from the members' own records, and the series may have further members that aren't given here. A pair of members is compared in the methods that have both. The methods disagree on it if two put it in opposite orders, each by more than any stated margin, and it's otherwise too close to tell if one is within that margin. Signs are counted likewise. A percentage is null where the mean size is within the margin. Agreement between methods doesn't show that they're right.", "quantities": [{"quantity": "Si 2p3/2 binding energy from the Fermi level, in eV", "methods_and_checks": ["Plane-wave PAW DFT in VASP 6.6.1, as the difference of total energies with and without a core hole, corrected on a surface for the hole's periodic images. Each functional takes the same structure, which r²SCAN+rVV10 in our DFT code relaxed, mostly from a learned potential's proposal. Each element's binding energies are tied to one measured line, so the functionals' agreement on their size shows little, and it's their changes between members that test them. The runs have a frozen core, and on our test molecules r²SCAN's 2p shifts of Al, Si, P and S were on average 6 to 7% larger than all-electron PySCF's, by up to 0.6 eV, and some metals' were off by as large a share or more. A small shift whose initial- and final-state parts nearly cancel can be off by a larger one. A member with unlike atoms of an element gives the sort that its note names. Unless the quantity names an element, that atom can be of another element from one member to the next, as the one that binds comes first. Outside metals each face has its own zero, its vacuum level, so a change of binding energy between faces includes that of their potentials, and spectra wouldn't show it as it stands. Members can differ in their site and coverage, and their own records have the known errors."], "members": [{"member": "bare Ti(0001)", "note": "2p3/2 of Si in C4H10NSi, bonded to N and 2 C, and to 2 Ti of the surface; its sort is unchecked against measurements", "r²SCAN": 100.15, "RPBE": 100.16, "PBEsol": 100.23}, {"member": "bare Mo(110)", "note": "2p3/2 of Si in C5H15N2Si, bonded to 2 N and C, and to 2 Mo of the surface; its sort is unchecked against measurements", "r²SCAN": 100.31, "RPBE": 100.32, "PBEsol": 100.32}, {"member": "bare Ta(110)", "note": "2p3/2 of Si in C4H12NSi, bonded to N and 2 C, and to 3 Ta of the surface; its sort is unchecked against measurements", "r²SCAN": 100.18, "RPBE": 100.21, "PBEsol": 100.25}, {"member": "bare W(110)", "note": "2p3/2 of Si in C5H15N2Si, bonded to 2 N and C, and to 2 W of the surface; its sort is unchecked against measurements", "r²SCAN": 100.2, "RPBE": 100.23, "PBEsol": 100.24}], "agreement": {"margin": 0.1, "all methods": {"on_each_member's_sign": {"agree": 4, "disagree": 0}, "on_each_pair's_order": {"agree": 0, "disagree": 0, "too_close_to_tell": 6}}, "RPBE against r²SCAN": {"on_each_member's_sign": {"agree": 4, "disagree": 0}, "on_each_pair's_order": {"agree": 2, "disagree": 0, "too_close_to_tell": 4}, "mean_difference": 0.02, "mean_absolute_difference_as_percent_of_the_mean_size": 0.0, "mean_absolute_difference_in_changes_between_members_as_percent_of_their_mean_size": null}, "PBEsol against r²SCAN": {"on_each_member's_sign": {"agree": 4, "disagree": 0}, "on_each_pair's_order": {"agree": 0, "disagree": 0, "too_close_to_tell": 6}, "mean_difference": 0.05, "mean_absolute_difference_as_percent_of_the_mean_size": 0.0, "mean_absolute_difference_in_changes_between_members_as_percent_of_their_mean_size": null}}}, {"quantity": "shift from free SiMe2(NMe2)2's Si bonded to 2 N and 2 C, in eV", "methods_and_checks": ["Plane-wave PAW DFT in VASP 6.6.1, as the difference of total energies with and without a core hole, corrected on a surface for the hole's periodic images. Each functional takes the same structure, which r²SCAN+rVV10 in our DFT code relaxed, mostly from a learned potential's proposal. Each element's binding energies are tied to one measured line, so the functionals' agreement on their size shows little, and it's their changes between members that test them. The runs have a frozen core, and on our test molecules r²SCAN's 2p shifts of Al, Si, P and S were on average 6 to 7% larger than all-electron PySCF's, by up to 0.6 eV, and some metals' were off by as large a share or more. A small shift whose initial- and final-state parts nearly cancel can be off by a larger one. A member with unlike atoms of an element gives the sort that its note names. Unless the quantity names an element, that atom can be of another element from one member to the next, as the one that binds comes first. Outside metals each face has its own zero, its vacuum level, so a change of binding energy between faces includes that of their potentials, and spectra wouldn't show it as it stands. Members can differ in their site and coverage, and their own records have the known errors."], "members": [{"member": "bare Ti(0001)", "note": "2p3/2 of Si in C4H10NSi, bonded to N and 2 C, and to 2 Ti of the surface; counted from free SiMe2(NMe2)2's Si bonded to 2 N and 2 C; its sort is unchecked against measurements", "r²SCAN": -1.23, "RPBE": -1.38, "PBEsol": -1.18}, {"member": "bare Mo(110)", "note": "2p3/2 of Si in C5H15N2Si, bonded to 2 N and C, and to 2 Mo of the surface; counted from free SiMe2(NMe2)2's Si bonded to 2 N and 2 C; its sort is unchecked against measurements", "r²SCAN": -1.0, "RPBE": -1.09, "PBEsol": -0.84}, {"member": "bare Ta(110)", "note": "2p3/2 of Si in C4H12NSi, bonded to N and 2 C, and to 3 Ta of the surface; counted from free SiMe2(NMe2)2's Si bonded to 2 N and 2 C; its sort is unchecked against measurements", "r²SCAN": -0.87, "RPBE": -0.98, "PBEsol": -0.77}, {"member": "bare W(110)", "note": "2p3/2 of Si in C5H15N2Si, bonded to 2 N and C, and to 2 W of the surface; counted from free SiMe2(NMe2)2's Si bonded to 2 N and 2 C; its sort is unchecked against measurements", "r²SCAN": -0.82, "RPBE": -0.94, "PBEsol": -0.75}], "agreement": {"margin": 0.1, "all methods": {"on_each_member's_sign": {"agree": 4, "disagree": 0}, "on_each_pair's_order": {"agree": 3, "disagree": 0, "too_close_to_tell": 3}}, "RPBE against r²SCAN": {"on_each_member's_sign": {"agree": 4, "disagree": 0}, "on_each_pair's_order": {"agree": 5, "disagree": 0, "too_close_to_tell": 1}, "mean_difference": -0.117, "mean_absolute_difference_as_percent_of_the_mean_size": 12.0, "mean_absolute_difference_in_changes_between_members_as_percent_of_their_mean_size": 14.0}, "PBEsol against r²SCAN": {"on_each_member's_sign": {"agree": 4, "disagree": 0}, "on_each_pair's_order": {"agree": 3, "disagree": 0, "too_close_to_tell": 3}, "mean_difference": 0.095, "mean_absolute_difference_as_percent_of_the_mean_size": 9.7, "mean_absolute_difference_in_changes_between_members_as_percent_of_their_mean_size": 26.5}}}, {"quantity": "N 1s binding energy from the Fermi level, in eV", "methods_and_checks": ["Plane-wave PAW DFT in VASP 6.6.1, as the difference of total energies with and without a core hole, corrected on a surface for the hole's periodic images. Each functional takes the same structure, which r²SCAN+rVV10 in our DFT code relaxed, mostly from a learned potential's proposal. Each element's binding energies are tied to one measured line, so the functionals' agreement on their size shows little, and it's their changes between members that test them. The runs have a frozen core, and on our test molecules r²SCAN's 2p shifts of Al, Si, P and S were on average 6 to 7% larger than all-electron PySCF's, by up to 0.6 eV, and some metals' were off by as large a share or more. A small shift whose initial- and final-state parts nearly cancel can be off by a larger one. A member with unlike atoms of an element gives the sort that its note names. Unless the quantity names an element, that atom can be of another element from one member to the next, as the one that binds comes first. Outside metals each face has its own zero, its vacuum level, so a change of binding energy between faces includes that of their potentials, and spectra wouldn't show it as it stands. Members can differ in their site and coverage, and their own records have the known errors."], "members": [{"member": "bare Ti(0001)", "note": "1s of N in C2H6N, bonded to 2 C, and to 2 Ti of the surface; its sort is unchecked against measurements", "r²SCAN": 398.58, "RPBE": 398.57, "PBEsol": 398.73}, {"member": "bare Mo(110)", "note": "1s of N in C5H15N2Si, bonded to 2 C and Si, and to Mo of the surface; its sort is unchecked against measurements", "r²SCAN": 399.11, "RPBE": 399.1, "PBEsol": 399.22}, {"member": "bare Ta(110)", "note": "1s of N in C2H5N, bonded to 2 C, and to 3 Ta of the surface; its sort is unchecked against measurements", "r²SCAN": 398.56, "RPBE": 398.63, "PBEsol": 398.8}, {"member": "bare W(110)", "note": "1s of N in C5H15N2Si, bonded to 2 C and Si, and to W of the surface; its sort is unchecked against measurements", "r²SCAN": 398.97, "RPBE": 399.01, "PBEsol": 399.14}], "agreement": {"margin": 0.1, "all methods": {"on_each_member's_sign": {"agree": 4, "disagree": 0}, "on_each_pair's_order": {"agree": 4, "disagree": 0, "too_close_to_tell": 2}}, "RPBE against r²SCAN": {"on_each_member's_sign": {"agree": 4, "disagree": 0}, "on_each_pair's_order": {"agree": 4, "disagree": 0, "too_close_to_tell": 2}, "mean_difference": 0.0225, "mean_absolute_difference_as_percent_of_the_mean_size": 0.0, "mean_absolute_difference_in_changes_between_members_as_percent_of_their_mean_size": 14.2}, "PBEsol against r²SCAN": {"on_each_member's_sign": {"agree": 4, "disagree": 0}, "on_each_pair's_order": {"agree": 4, "disagree": 0, "too_close_to_tell": 2}, "mean_difference": 0.168, "mean_absolute_difference_as_percent_of_the_mean_size": 0.0, "mean_absolute_difference_in_changes_between_members_as_percent_of_their_mean_size": 20.1}}}, {"quantity": "shift from free SiMe2(NMe2)2's N bonded to 2 C and Si, in eV", "methods_and_checks": ["Plane-wave PAW DFT in VASP 6.6.1, as the difference of total energies with and without a core hole, corrected on a surface for the hole's periodic images. Each functional takes the same structure, which r²SCAN+rVV10 in our DFT code relaxed, mostly from a learned potential's proposal. Each element's binding energies are tied to one measured line, so the functionals' agreement on their size shows little, and it's their changes between members that test them. The runs have a frozen core, and on our test molecules r²SCAN's 2p shifts of Al, Si, P and S were on average 6 to 7% larger than all-electron PySCF's, by up to 0.6 eV, and some metals' were off by as large a share or more. A small shift whose initial- and final-state parts nearly cancel can be off by a larger one. A member with unlike atoms of an element gives the sort that its note names. Unless the quantity names an element, that atom can be of another element from one member to the next, as the one that binds comes first. Outside metals each face has its own zero, its vacuum level, so a change of binding energy between faces includes that of their potentials, and spectra wouldn't show it as it stands. Members can differ in their site and coverage, and their own records have the known errors."], "members": [{"member": "bare Ti(0001)", "note": "1s of N in C2H6N, bonded to 2 C, and to 2 Ti of the surface; counted from free SiMe2(NMe2)2's N bonded to 2 C and Si; its sort is unchecked against measurements", "r²SCAN": -0.51, "RPBE": -0.72, "PBEsol": -0.59}, {"member": "bare Mo(110)", "note": "1s of N in C5H15N2Si, bonded to 2 C and Si, and to Mo of the surface; counted from free SiMe2(NMe2)2's N bonded to 2 C and Si; its sort is unchecked against measurements", "r²SCAN": 0.08, "RPBE": -0.05, "PBEsol": 0.15}, {"member": "bare Ta(110)", "note": "1s of N in C2H5N, bonded to 2 C, and to 3 Ta of the surface; counted from free SiMe2(NMe2)2's N bonded to 2 C and Si; its sort is unchecked against measurements", "r²SCAN": -0.2, "RPBE": -0.31, "PBEsol": -0.13}, {"member": "bare W(110)", "note": "1s of N in C5H15N2Si, bonded to 2 C and Si, and to W of the surface; counted from free SiMe2(NMe2)2's N bonded to 2 C and Si; its sort is unchecked against measurements", "r²SCAN": 0.23, "RPBE": 0.09, "PBEsol": 0.24}], "agreement": {"margin": 0.1, "all methods": {"on_each_member's_sign": {"agree": 2, "disagree": 0, "too_close_to_tell": 2}, "on_each_pair's_order": {"agree": 5, "disagree": 0, "too_close_to_tell": 1}}, "RPBE against r²SCAN": {"on_each_member's_sign": {"agree": 2, "disagree": 0, "too_close_to_tell": 2}, "on_each_pair's_order": {"agree": 6, "disagree": 0}, "mean_difference": -0.147, "mean_absolute_difference_as_percent_of_the_mean_size": 57.8, "mean_absolute_difference_in_changes_between_members_as_percent_of_their_mean_size": 12.4}, "PBEsol against r²SCAN": {"on_each_member's_sign": {"agree": 3, "disagree": 0, "too_close_to_tell": 1}, "on_each_pair's_order": {"agree": 5, "disagree": 0, "too_close_to_tell": 1}, "mean_difference": 0.0175, "mean_absolute_difference_as_percent_of_the_mean_size": 22.5, "mean_absolute_difference_in_changes_between_members_as_percent_of_their_mean_size": 20.4}}}, {"quantity": "C 1s binding energy from the Fermi level, in eV", "methods_and_checks": ["Plane-wave PAW DFT in VASP 6.6.1, as the difference of total energies with and without a core hole, corrected on a surface for the hole's periodic images. Each functional takes the same structure, which r²SCAN+rVV10 in our DFT code relaxed, mostly from a learned potential's proposal. Each element's binding energies are tied to one measured line, so the functionals' agreement on their size shows little, and it's their changes between members that test them. The runs have a frozen core, and on our test molecules r²SCAN's 2p shifts of Al, Si, P and S were on average 6 to 7% larger than all-electron PySCF's, by up to 0.6 eV, and some metals' were off by as large a share or more. A small shift whose initial- and final-state parts nearly cancel can be off by a larger one. A member with unlike atoms of an element gives the sort that its note names. Unless the quantity names an element, that atom can be of another element from one member to the next, as the one that binds comes first. Outside metals each face has its own zero, its vacuum level, so a change of binding energy between faces includes that of their potentials, and spectra wouldn't show it as it stands. Members can differ in their site and coverage, and their own records have the known errors."], "members": [{"member": "bare Ti(0001)", "note": "1s of C in C4H10NSi, bonded to 2 H and Si, and to 2 Ti of the surface; its sort is unchecked against measurements", "r²SCAN": 283.65, "RPBE": 283.72, "PBEsol": 283.86}, {"member": "bare Mo(110)", "note": "1s of C in CH3, bonded to 3 H, and to 3 Mo of the surface; its sort is unchecked against measurements", "r²SCAN": 284.28, "RPBE": 284.32, "PBEsol": 284.39}, {"member": "bare Ta(110)", "note": "1s of C in C2H5N, bonded to 2 H and N, and to 2 Ta of the surface; its sort is unchecked against measurements", "r²SCAN": 284.81, "RPBE": 284.85, "PBEsol": 284.93}, {"member": "bare W(110)", "note": "1s of C in CH3, bonded to 3 H, and to 3 W of the surface; its sort is unchecked against measurements", "r²SCAN": 284.5, "RPBE": 284.56, "PBEsol": 284.59}]}, {"quantity": "shift from free SiMe2(NMe2)2's C bonded to 3 H and Si, in eV", "methods_and_checks": ["Plane-wave PAW DFT in VASP 6.6.1, as the difference of total energies with and without a core hole, corrected on a surface for the hole's periodic images. Each functional takes the same structure, which r²SCAN+rVV10 in our DFT code relaxed, mostly from a learned potential's proposal. Each element's binding energies are tied to one measured line, so the functionals' agreement on their size shows little, and it's their changes between members that test them. The runs have a frozen core, and on our test molecules r²SCAN's 2p shifts of Al, Si, P and S were on average 6 to 7% larger than all-electron PySCF's, by up to 0.6 eV, and some metals' were off by as large a share or more. A small shift whose initial- and final-state parts nearly cancel can be off by a larger one. A member with unlike atoms of an element gives the sort that its note names. Unless the quantity names an element, that atom can be of another element from one member to the next, as the one that binds comes first. Outside metals each face has its own zero, its vacuum level, so a change of binding energy between faces includes that of their potentials, and spectra wouldn't show it as it stands. Members can differ in their site and coverage, and their own records have the known errors."], "members": [{"member": "bare Ti(0001)", "note": "1s of C in C4H10NSi, bonded to 2 H and Si, and to 2 Ti of the surface; counted from free SiMe2(NMe2)2's C bonded to 3 H and Si; its sort is unchecked against measurements", "r²SCAN": -1.37, "RPBE": -1.52, "PBEsol": -1.28}, {"member": "bare Mo(110)", "note": "1s of C in CH3, bonded to 3 H, and to 3 Mo of the surface; counted from free SiMe2(NMe2)2's C bonded to 3 H and Si; its sort is unchecked against measurements", "r²SCAN": -0.66, "RPBE": -0.78, "PBEsol": -0.5}, {"member": "bare Ta(110)", "note": "1s of C in C4H12NSi, bonded to 3 H and Si, and to Ta of the surface; counted from free SiMe2(NMe2)2's C bonded to 3 H and Si; its sort is unchecked against measurements", "r²SCAN": -0.66, "RPBE": -0.84, "PBEsol": -0.67}, {"member": "bare W(110)", "note": "1s of C in CH3, bonded to 3 H, and to 3 W of the surface; counted from free SiMe2(NMe2)2's C bonded to 3 H and Si; its sort is unchecked against measurements", "r²SCAN": -0.16, "RPBE": -0.31, "PBEsol": -0.12}], "agreement": {"margin": 0.1, "all methods": {"on_each_member's_sign": {"agree": 4, "disagree": 0}, "on_each_pair's_order": {"agree": 5, "disagree": 0, "too_close_to_tell": 1}}, "RPBE against r²SCAN": {"on_each_member's_sign": {"agree": 4, "disagree": 0}, "on_each_pair's_order": {"agree": 5, "disagree": 0, "too_close_to_tell": 1}, "mean_difference": -0.15, "mean_absolute_difference_as_percent_of_the_mean_size": 21.1, "mean_absolute_difference_in_changes_between_members_as_percent_of_their_mean_size": 5.0}, "PBEsol against r²SCAN": {"on_each_member's_sign": {"agree": 4, "disagree": 0}, "on_each_pair's_order": {"agree": 5, "disagree": 0, "too_close_to_tell": 1}, "mean_difference": 0.07, "mean_absolute_difference_as_percent_of_the_mean_size": 10.5, "mean_absolute_difference_in_changes_between_members_as_percent_of_their_mean_size": 15.4}}}, {"quantity": "shift from free SiMe2(NMe2)2's C bonded to 3 H and N, in eV", "methods_and_checks": ["Plane-wave PAW DFT in VASP 6.6.1, as the difference of total energies with and without a core hole, corrected on a surface for the hole's periodic images. Each functional takes the same structure, which r²SCAN+rVV10 in our DFT code relaxed, mostly from a learned potential's proposal. Each element's binding energies are tied to one measured line, so the functionals' agreement on their size shows little, and it's their changes between members that test them. The runs have a frozen core, and on our test molecules r²SCAN's 2p shifts of Al, Si, P and S were on average 6 to 7% larger than all-electron PySCF's, by up to 0.6 eV, and some metals' were off by as large a share or more. A small shift whose initial- and final-state parts nearly cancel can be off by a larger one. A member with unlike atoms of an element gives the sort that its note names. Unless the quantity names an element, that atom can be of another element from one member to the next, as the one that binds comes first. Outside metals each face has its own zero, its vacuum level, so a change of binding energy between faces includes that of their potentials, and spectra wouldn't show it as it stands. Members can differ in their site and coverage, and their own records have the known errors."], "members": [{"member": "bare Ti(0001)", "note": "1s of C in C2H6N, bonded to 3 H and N, and to 2 Ti of the surface; counted from free SiMe2(NMe2)2's C bonded to 3 H and N; its sort is unchecked against measurements", "r²SCAN": -0.5, "RPBE": -0.75, "PBEsol": -0.61}, {"member": "bare Mo(110)", "note": "1s of C in C5H15N2Si, bonded to 3 H and N; the mean of 2 at -0.91 and 2 at -0.64 in r²SCAN; counted from free SiMe2(NMe2)2's C bonded to 3 H and N; its sort is unchecked against measurements", "r²SCAN": -0.77, "RPBE": -0.94, "PBEsol": -0.75}, {"member": "bare Ta(110)", "note": "1s of C in C2H5N, bonded to 2 H and N, and to 2 Ta of the surface; counted from free SiMe2(NMe2)2's C bonded to 3 H and N; its sort is unchecked against measurements", "r²SCAN": -1.34, "RPBE": -1.45, "PBEsol": -1.2}, {"member": "bare W(110)", "note": "1s of C in C5H15N2Si, bonded to 3 H and N; counted from free SiMe2(NMe2)2's C bonded to 3 H and N; its own record has a doubt; its sort is unchecked against measurements. With a hole in every cell the work function is under 2 eV, so the species probably draws too many electrons.", "r²SCAN": -0.04, "RPBE": -0.17, "PBEsol": -0.05}], "agreement": {"margin": 0.1, "all methods": {"on_each_member's_sign": {"agree": 3, "disagree": 0, "too_close_to_tell": 1}, "on_each_pair's_order": {"agree": 6, "disagree": 0}}, "RPBE against r²SCAN": {"on_each_member's_sign": {"agree": 3, "disagree": 0, "too_close_to_tell": 1}, "on_each_pair's_order": {"agree": 6, "disagree": 0}, "mean_difference": -0.165, "mean_absolute_difference_as_percent_of_the_mean_size": 24.9, "mean_absolute_difference_in_changes_between_members_as_percent_of_their_mean_size": 11.0}, "PBEsol against r²SCAN": {"on_each_member's_sign": {"agree": 3, "disagree": 0, "too_close_to_tell": 1}, "on_each_pair's_order": {"agree": 6, "disagree": 0}, "mean_difference": 0.01, "mean_absolute_difference_as_percent_of_the_mean_size": 10.6, "mean_absolute_difference_in_changes_between_members_as_percent_of_their_mean_size": 18.7}}}, {"quantity": "shift from the substrate's own line, of a surface atom that the species has changed, in eV", "methods_and_checks": ["Plane-wave PAW DFT in VASP 6.6.1, as the difference of total energies with and without a core hole, corrected on a surface for the hole's periodic images. Each functional takes the same structure, which r²SCAN+rVV10 in our DFT code relaxed, mostly from a learned potential's proposal. Each element's binding energies are tied to one measured line, so the functionals' agreement on their size shows little, and it's their changes between members that test them. The runs have a frozen core, and on our test molecules r²SCAN's 2p shifts of Al, Si, P and S were on average 6 to 7% larger than all-electron PySCF's, by up to 0.6 eV, and some metals' were off by as large a share or more. A small shift whose initial- and final-state parts nearly cancel can be off by a larger one. A member with unlike atoms of an element gives the sort that its note names. Unless the quantity names an element, that atom can be of another element from one member to the next, as the one that binds comes first. Outside metals each face has its own zero, its vacuum level, so a change of binding energy between faces includes that of their potentials, and spectra wouldn't show it as it stands. Members can differ in their site and coverage, and their own records have the known errors."], "members": [{"member": "bare Ti(0001)", "note": "2p3/2 of surface Ti bonded to H and 9 Ti, and to N and C of the species; its sort is unchecked against measurements", "r²SCAN": 0.11, "RPBE": 0.1, "PBEsol": 0.1}, {"member": "bare Mo(110)", "note": "3d5/2 of surface Mo bonded to 10 Mo, and to N and Si of the species; its sort is unchecked against measurements", "r²SCAN": -0.07, "RPBE": -0.09, "PBEsol": -0.09}, {"member": "bare Ta(110)", "note": "4f7/2 of surface Ta bonded to H and 10 Ta, and to N of the species; its sort is unchecked against measurements", "r²SCAN": 0.66, "RPBE": 0.62, "PBEsol": 0.61}, {"member": "bare W(110)", "note": "4f7/2 of surface W bonded to 10 W, and to C of the species; its sort is unchecked against measurements", "r²SCAN": -0.21, "RPBE": -0.2, "PBEsol": -0.19}], "agreement": {"margin": 0.1, "all methods": {"on_each_member's_sign": {"agree": 2, "disagree": 0, "too_close_to_tell": 2}, "on_each_pair's_order": {"agree": 5, "disagree": 0, "too_close_to_tell": 1}}, "RPBE against r²SCAN": {"on_each_member's_sign": {"agree": 2, "disagree": 0, "too_close_to_tell": 2}, "on_each_pair's_order": {"agree": 6, "disagree": 0}, "mean_difference": -0.015, "mean_absolute_difference_as_percent_of_the_mean_size": 7.6, "mean_absolute_difference_in_changes_between_members_as_percent_of_their_mean_size": 5.7}, "PBEsol against r²SCAN": {"on_each_member's_sign": {"agree": 2, "disagree": 0, "too_close_to_tell": 2}, "on_each_pair's_order": {"agree": 5, "disagree": 0, "too_close_to_tell": 1}, "mean_difference": -0.015, "mean_absolute_difference_as_percent_of_the_mean_size": 9.5, "mean_absolute_difference_in_changes_between_members_as_percent_of_their_mean_size": 7.9}}}]}